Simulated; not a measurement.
{"formula": "Ta2V3C4", "space_group": "C2/m", "property": "Bader charges", "method": {"name": "r²SCAN, with Bader's analysis of the density", "program": "our DFT code", "known_error": "In our tests on over 100 crystals, our DFT code's and VASP's mean charges of an element differed by 0.01 e in the median, and by about 0.3 e at most, in perchlorates, where our DFT code's match a calculation with all the electrons."}, "notes": ["Sites are numbered by element in the order of the structure's list, and are given only where an element's atoms differ by 0.05 e or more.", "A Bader charge is not an oxidation state: in a salt it's usually smaller, and in an alloy it also counts how the atoms share the space.", "Our own script averages the atoms' charges, and gives any maximum of the density on a bond between two like atoms of a non-metal or metalloid to those atoms.", "Electrons between the atoms, as in an electride, count as an atom's unless the density has a maximum there.", "The values leave out spin–orbit coupling."], "structure": {"cell": {"a": 9.868, "b": 3.013, "c": 7.311, "beta": 118.22}, "sites": [["Ta", "4i", 0.4016, 0, 0.6082], ["V", "2a", 0, 0, 0], ["V", "4i", 0.2138, 0, 0.818], ["C", "4i", 0.1984, 0, 0.2936], ["C", "4i", 0.3955, 0, 0.0953]], "relaxed_in": "r²SCAN", "starting_structure": "a calculated one from the Alexandria database"}, "values": {"mean_charges_e": {"Ta": 1.39, "V": 1.46, "C": -1.79}, "charges_of_unlike_sites_e": {"V1": 1.57, "V2": 1.41, "C1": -1.85, "C2": -1.74}, "mean_basin_volumes_Å3": {"Ta": 13.7, "V": 8.3, "C": 10.8}}, "ground_state": {"method": "r²SCAN", "program": "our DFT code", "energy_above_hull_meV_per_atom": 88, "magnetic_order": "none"}, "run_times": {"this_property": ["Our DFT code, r²SCAN single point with Bader charges (9 atoms, 972 k-points): 11 s on 16 vCPUs (AMD EPYC)."]}}